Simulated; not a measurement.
{"formula": "Sr3AgZn3", "space_group": "C2/m", "property": "orbital make-up of the electronic states", "method": {"name": "r²SCAN, with Löwdin's projections of the states", "program": "our DFT code", "known_error": "In our tests on 61 crystals, our DFT code and VASP agreed within 0.05 eV on a centre and 1 point on a share nine times in ten, but another choice of orbitals often changes a share by 10 to 60% of itself, and typically moves a centre by 0.1 eV, or by 0.3 for an early metal's d and 0.7 for a metal's p."}, "notes": ["Our DFT code projects the states on free atoms' orbitals, made orthogonal by Löwdin's method, and our own script averages over energy, so counts and shares are approximate.", "A shell's centre is the mean energy of the middle 80% of its filled states, over all its element's atoms, and its marks are the means around their 10% and 90% points. Its count includes its share of the bonds, so a formally empty shell has one too.", "In our tests against measurement (in arXiv:1505.05245 and arXiv:2007.11150), r²SCAN put the d states of Zn and Cd 1.6 to 3.2 eV too high.", "Energies are from the Fermi level, and states are counted down to −12 eV, or −17 for Zn 3d. A shell may have gaps between its marks, so its centre is a mean and needn't be a level. Weight in a distant band can pull a mark far out, and the centre too.", "Densities of states are of both spins, and are converged to about 5%, except beside narrow peaks and in dips. Those at the Fermi level are averaged over about 0.1 eV, so beside a steep edge they take in its tail.", "The empty d shell of Sr is projected on for the shares, and not for the counts.", "The d shell of Sr is wide enough to take in part of the neighbours' states, so its weight at the Fermi level can be too high."], "caution": "Some of these results are doubtful; see the notes after them.", "structure": {"cell": {"a": 11.368, "b": 4.714, "c": 15.8, "beta": 110.34}, "sites": [["Sr", "4i", 0.0472, 0, 0.3892], ["Sr", "4i", 0.1069, 0, 0.9225], ["Sr", "4i", 0.2598, 0, 0.2342], ["Ag", "4i", 0.2482, 0, 0.6048], ["Zn", "4i", 0.3701, 0, 0.4579], ["Zn", "4i", 0.408, 0, 0.9224], ["Zn", "4i", 0.4407, 0, 0.7681]], "relaxed_in": "r²SCAN", "starting_structure": "a calculated one from the Alexandria database"}, "values": {"filled_shells": {"Ag 4d": {"electrons_per_atom": 9.9, "centre_eV": -5.05, "lower_mark_eV": -5.6, "upper_mark_eV": -4.6}, "Zn 3d": {"electrons_per_atom": 10.0, "centre_eV": -7.38, "lower_mark_eV": -7.6, "upper_mark_eV": -7.1}}, "states_at_the_fermi_level_per_eV_per_atom": 0.72, "mean_states_per_eV_per_atom_in_ranges_from_the_fermi_level": {"−1.5 to 0 eV": 0.47, "−0.3 to 0 eV": 0.68, "0 to 0.3 eV": 0.8, "0 to 1.5 eV": 0.75}, "shares_at_the_fermi_level_percent": {"Sr 4d": 54, "Ag 4d": 1, "the rest": 45}, "states_at_the_fermi_level_per_eV_per_atom_of_its_element": {"Sr 4d": 0.9, "Ag 4d": 0.032, "Zn 3d": 0.005}}, "ground_state": {"method": "r²SCAN", "program": "our DFT code", "energy_above_hull_meV_per_atom": 23, "magnetic_order": "none"}, "notes_on_the_results": {"notes": ["Within 1.5 eV of the Fermi level the density of states, per eV and atom and averaged over about 0.1 eV, is highest (0.82) at +0.60 eV. Within 1.5 eV of the Fermi level it is lowest (0.34) at −1.00 eV.", "The rest of the states lies in shells that aren't named, such as most elements' outer s, or in no orbital, as between the atoms. At the Fermi level it is so large that the named shells are a poor description. Most metals' empty p shells aren't projected on, so their neighbours' counts and shares take in part of that weight."]}, "run_times": {"this_property": ["Our DFT code, r²SCAN single point with density of states, 2 runs (14 atoms, 8×8×8 k-mesh, 15×15×15 k-mesh for the density of states): 3.8 to 4.9 min each on 16 vCPUs (AMD EPYC).", "Of these, the runs added for the analysis of the shells (methods run: r²SCAN) used 60 vCPU-minutes.", "Of these, the runs added for the analysis of the Fermi level (methods run: r²SCAN) used 79 vCPU-minutes.", "A calculation may also rest on runs that weren't added for it."]}}